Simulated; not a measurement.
{"formula": "Na2YSbTe4", "space_group": "P2/m", "property": "Bader charges", "method": {"name": "r²SCAN+rVV10, with Bader's analysis of the density", "program": "our DFT code", "known_error": "In our tests on over 100 crystals, our DFT code's and VASP's mean charges of an element differed by 0.01 e in the median, and by about 0.3 e at most, in perchlorates, where our DFT code's match a calculation with all the electrons."}, "notes": ["Sites are numbered by element in the order of the structure's list, and are given only where an element's atoms differ by 0.05 e or more.", "A Bader charge is not an oxidation state: in a salt it's usually smaller, and in an alloy it also counts how the atoms share the space.", "Our own script averages the atoms' charges, and gives any maximum of the density on a bond between two like atoms of a non-metal or metalloid to those atoms.", "The values leave out spin–orbit coupling.", "The remaining notes are on the crystal's structure and ground state.", "The gap in r²SCAN+rVV10 is typically 20 to 30% too narrow, by our tests."], "values": {"mean_charges_e": {"Na": 0.85, "Y": 1.87, "Sb": 0.75, "Te": -1.08}, "charges_of_unlike_sites_e": {"Te1": -1.18, "Te2": -0.98}, "mean_basin_volumes_Å3": {"Na": 10.2, "Y": 16.5, "Sb": 24.7, "Te": 47.0}}, "structure": {"cell": {"a": 7.655, "b": 4.392, "c": 7.835, "beta": 108.76}, "sites": [["Na", "1a", 0, 0, 0], ["Na", "1e", 0.5, 0.5, 0], ["Y", "1f", 0, 0.5, 0.5], ["Sb", "1g", 0.5, 0, 0.5], ["Te", "2m", 0.2462, 0, 0.7339], ["Te", "2n", 0.2562, 0.5, 0.2659]], "relaxed_in": "r²SCAN+rVV10", "starting_structure": "a calculated one from the Alexandria database"}, "ground_state": {"method": "r²SCAN+rVV10", "program": "our DFT code", "energy_above_hull_meV_per_atom": 5, "magnetic_order": "none"}, "run_times": {"this_property": ["Our DFT code, r²SCAN+rVV10 single point with Bader charges (8 atoms, 144 k-points): 46 s on 4 vCPUs (Intel Xeon)."]}}